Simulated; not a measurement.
{"formula": "BaCm(PO4)2", "space_group": "C2/c", "property": "electric field gradients and quadrupole couplings", "method": {"name": "r²SCAN", "program": "dft", "known_error": "In our tests on 74 crystals, none a known magnet or with a U, 83 quadrupole couplings lay typically 10% from the measured ones, but small ones can be far off, and in four salts with nearly degenerate d orbitals Fe's Mössbauer splittings were mostly 1.6 to 3 times too large."}, "notes": ["The gradients are for atoms at rest. Vzz is the tensor's principal value of largest size. A coupling is the size of eQVzz/h, for the isotope's tabulated quadrupole moment Q (Stone, IAEA, INDC(NDS)-0833, 2021). A site's number counts its element's sites in the structure's order.", "Spin–orbit coupling is left out, which can move the gradients at and beside Cm. In our tests it moved some heavy elements' by next to nothing, and Bi's in Bi₂Se₃ by over half.", "The gradients are those of the magnetic state, whose order, uneven filling of the orbitals or slight distortion can give a site a gradient or an asymmetry that the structure's symmetry forbids. Where it makes a site's atoms differ, the largest is given. An NQR line leaves out the hyperfine field of that order, which would split it.", "The remaining notes are on the crystal's structure and ground state.", "Nearly all the compounds of Cm from which the hull is built are copies of like elements' compounds, so a missing competing phase is likelier than usual.", "A partly filled 5f shell has several states in r²SCAN, and a calculation can end in one that is up to 0.1 eV per atom above the lowest, with another gap and another ranking of the magnetic orders.", "The ground state's moments on curium are the spins alone, without the orbital moments that spin–orbit coupling brings. The real moments on curium, and their order, may be quite different, or they may vanish.", "r²SCAN can choose the wrong magnetic order in a metal."], "caution": "Some of these results are doubtful; see the notes after them.", "structure": {"cell": {"a": 12.684, "b": 5.38, "c": 9.513, "beta": 102.41}, "sites": [["Ba", "4c", 0.25, 0.25, 0], ["Cm", "4e", 0, 0.1811, 0.25], ["P", "8f", 0.0898, 0.2655, 0.6098], ["O", "8f", 0.0292, 0.1906, 0.9096], ["O", "8f", 0.1127, 0.4798, 0.1822], ["O", "8f", 0.1248, 0.2785, 0.4645], ["O", "8f", 0.1521, 0.0549, 0.7037]], "relaxed_in": "r²SCAN", "starting_structure": "a guess, made by putting other elements into another crystal's structure, with its cell estimated from like compounds, by learned potentials and a fit to DFT's volumes"}, "values": {"sites": {"Ba": {"Vzz_1e21_V_per_m2": -9.43, "asymmetry": 0.36, "isotope": "137Ba", "quadrupole_coupling_size_MHz": 53.8, "highest_NQR_line_MHz": 27.5}, "Cm": {"Vzz_1e21_V_per_m2": null}, "P": {"Vzz_1e21_V_per_m2": -0.77, "asymmetry": 0.95}, "O1": {"Vzz_1e21_V_per_m2": 6.6, "asymmetry": 0.87, "Vzz_axis": "towards a neighbouring P", "isotope": "17O", "quadrupole_coupling_size_MHz": 4.08, "highest_NQR_line_MHz": 1.1}, "O2": {"Vzz_1e21_V_per_m2": 7.72, "asymmetry": 0.2, "Vzz_axis": "towards a neighbouring P", "isotope": "17O", "quadrupole_coupling_size_MHz": 4.78, "highest_NQR_line_MHz": 1.42}, "O3": {"Vzz_1e21_V_per_m2": 7.02, "asymmetry": 0.32, "Vzz_axis": "towards a neighbouring P", "isotope": "17O", "quadrupole_coupling_size_MHz": 4.35, "highest_NQR_line_MHz": 1.28}, "O4": {"Vzz_1e21_V_per_m2": 5.96, "asymmetry": 0.9, "Vzz_axis": "at 14° to its shortest bond (to P)", "isotope": "17O", "quadrupole_coupling_size_MHz": 3.69, "highest_NQR_line_MHz": 0.992}}}, "ground_state": {"method": "r²SCAN", "program": "dft", "energy_above_hull_meV_per_atom": 75, "magnetic_order": "ferromagnetic"}, "notes_on_the_results": {"notes": ["In 10²¹ V/m², Vzz comes out as +23.8 (asymmetry 0.58) at Cm. That isn't given as a value, since the f shell may be partly filled, and this calculation can't be relied on for which of its orbitals are filled.", "By Löwdin's projections, O1's p orbital along the axis of Vzz holds 1.57 electrons, and the two across it 1.73 each on average; O2's p orbital along the axis of Vzz holds 1.54 electrons, and the two across it 1.74 each on average; O3's p orbital along the axis of Vzz holds 1.55 electrons, and the two across it 1.73 each on average. These counts move charge from anions to cations, so they compare only between sites with like neighbours, and to about 0.03 electron. In our tests an imbalance of under 0.2 electron followed the gradient poorly.", "At Ba and P, a coarser mesh of k-points may change the gradient by up to a quarter, or by 0.04 × 10²¹ V/m² where it is small.", "Where the asymmetry is near 1, Vzz's sign and axis say little.", "The remaining notes are on the crystal's structure and ground state.", "The ground state's Fermi level lies about 0.2 eV below a gap of about 3.5 eV, with 2 holes between them for every 24 atoms. r²SCAN puts the filled 5f levels of curium too high and the empty ones too low, which can close a gap, and then makes its magnetic order unreliable. Such salts are usually insulators, so the real crystal may well have a gap."]}, "run_times": {"this_property": ["r²SCAN single point with electric field gradients, 2 runs (24 atoms, spin-polarised): 97 s (300 k-points) and 4.2 min (720 k-points) on 16 vCPUs (Intel Xeon).", "r²SCAN single point (24 atoms, 300 k-points, spin-polarised): 2.1 min on 16 vCPUs (Intel Xeon).", "Together these used 2.1 vCPU-hours."]}}